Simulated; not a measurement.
{"formula": "BaSnF6", "space_group": "Fm-3m", "property": "lattice thermal conductivity", "of": {"temperature_K": 600}, "method": {"name": "the phonons' Boltzmann equation by relaxation times, with three-phonon and isotope scattering, and wave-like tunnelling between branches, on forces from r²SCAN", "program": "The DFT code and phono3py 4.13, with our own scripts for the force constants", "known_error": "In our tests near 300 K, some in PBEsol, crystals that were too anharmonic for this method or had imaginary modes came out at 0.3 to 4 times the measured value."}, "notes": ["The crystal is taken as perfectly ordered, and any mixing of its elements on one kind of site, as in a solid solution, would usually lower the conductivity, and greatly if their masses differ widely.", "The values leave out spin–orbit coupling.", "The remaining notes are on the crystal's structure and ground state.", "The gap of a halide in r²SCAN is typically 25 to 35% too narrow, by our tests."], "caution": "Some of these results are doubtful; see the notes after them.", "values": {"conductivity_W_per_m_K": null}, "structure": {"cell": {"a": 9.119}, "sites": [["Ba", "4a", 0, 0, 0], ["Sn", "4b", 0.5, 0.5, 0.5], ["F", "24e", 0.2837, 0, 0]], "relaxed_in": "r²SCAN", "starting_structure": "a calculated one from the Alexandria database"}, "ground_state": {"method": "r²SCAN", "program": "dft", "energy_above_hull_meV_per_atom": 60, "magnetic_order": "none"}, "notes_on_the_results": {"notes": ["The conductivity isn't settled, since the fitted force constants give imaginary phonons, among them one of 9i cm⁻¹ at Γ, with 100% of its kinetic energy on F, which may be the fit's error or a real instability.", "With the imaginary modes simply left out, phono3py gives 1.2 W/(m K) at 600 K, as a mean over directions. That is by relaxation times and tunnelling, and without four-phonon scattering. It may be far off, and counts as no value. In our test in DFT, five real crystals with modes of up to 110i cm⁻¹ came out at 0.3 to 1.9 times their measured conductivities.", "Its harmonic spectrum, by frozen waves, leaves it unsettled whether any mode is imaginary. The lowest came out at 9i cm⁻¹ at Γ.", "The remaining notes are on the crystal's structure and ground state.", "The crystal lies 60 meV per atom above another structure of this formula, one from the Materials Project in space group R-3."]}, "run_times": {"this_property": ["Drawing of randomly displaced supercells: 1 s on 4 vCPUs (AMD EPYC).", "r²SCAN single point, 54 runs: from 13 s (24 atoms, 4 k-points) to 32 s (32 atoms, 2×2×2 k-mesh) on 4 vCPUs (Intel Xeon), summing to 21 min.", "r²SCAN single point, 12 runs (40 atoms): from 7 s (2×2×2 k-mesh) to 20 s (12 k-points) on 16 vCPUs, summing to 2.6 min.", "r²SCAN DFPT permittivity and Born charges with their ground state (8 atoms, 4×4×4 k-mesh, further k-points of its own for the field's response): 19 s on 4 vCPUs (Intel Xeon).", "phono3py, harmonic phonons, after a fit of force constants to given forces (8 atoms, 1,331 q-points): 6 s on 16 vCPUs (AMD EPYC).", "phono3py, phonon Boltzmann transport by relaxation times with three-phonon scattering, after a fit of force constants to given forces (8 atoms, 1,331 q-points): 19 s on 16 vCPUs (AMD EPYC).", "Together these used 2.2 vCPU-hours."]}}